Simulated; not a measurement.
{"formula": "GaTe", "space_group": "C2/m", "property": "relaxed structure and ground state", "method": {"name": "r²SCAN+D3", "program": "dft", "in_general": "The crystal is relaxed with density functional theory in a plane-wave PAW code, using r²SCAN+D3, with spin. That is r²SCAN, a meta-GGA functional, with the D3(BJ) correction for dispersion forces. DFT starts from a learned potential's guess (PET-MAD or PET-OMat) where that lies near the starting structure, and from the starting structure too where the guess goes far. A few collinear magnetic orders are tried wherever a moment survives, and the relaxation keeps the starting symmetry unless such an order lowers it. All this is at 0 K, for perfectly ordered crystals, without zero-point energy, spin–orbit coupling or a Hubbard U. D3 adds an attraction between pairs of atoms, whose strength goes by their elements and their numbers of neighbours. It is used with Becke–Johnson damping and without its three-body term. D4 has one, but its pair terms differ too, since they depend on charges and have other fitted numbers. In the binding between layers, chains or molecules, that difference outweighed the triples in about half of 38 crystals that we compared. For some elements the pairs' strength can change abruptly with the number of neighbours, which put steps of up to 75 meV per atom in the energies of their measured crystals as we scaled the cells. Such steps turned up with Cr, Mn, Fe, Co, Ni, Ge, Mo, Tc, Ru, Pd, In, Sn, W, Re, Tl and Pb, though seldom with some of them.", "caveats": ["Spin–orbit coupling, which is left out, may narrow this gap. In our tests on 257 tellurides, pooled over methods from PBE and r²SCAN to hybrids and G₀W₀, it took 0.2 eV off the gap in the median, and up to 0.6."]}, "structure": {"cell": {"a": 17.629, "b": 4.083, "c": 10.552, "beta": 105.4}, "sites": [["Ga", "4i", 0.0628, 0, 0.0825], ["Ga", "4i", 0.2606, 0, 0.6986], ["Ga", "4i", 0.3623, 0, 0.5832], ["Te", "4i", 0.0411, 0, 0.3251], ["Te", "4i", 0.339, 0, 0.3253], ["Te", "4i", 0.3453, 0, 0.9479]], "relaxed_in": "r²SCAN+D3", "starting_structure": "a measured one from the Crystallography Open Database", "before_relaxation": {"space_group": "C2/m", "cell": {"a": 17.404, "b": 4.077, "c": 10.458, "beta": 104.44}, "sites": [["Ga", "4i", 0.0632, 0, 0.0827], ["Ga", "4i", 0.2589, 0, 0.6994], ["Ga", "4i", 0.3626, 0, 0.5809], ["Te", "4i", 0.0403, 0, 0.3274], ["Te", "4i", 0.3417, 0, 0.3223], ["Te", "4i", 0.3434, 0, 0.9487]]}}, "values": {"volume_Å3_per_atom": 30.51, "density_g_per_cm3": 5.37, "formation_energy_eV_per_atom": -0.422, "band_gap_eV": 1.34, "least_direct_gap_eV": 1.37, "magnetic_order": "none"}, "measured": ["Measured at an unlisted temperature: a = 17.404 Å, b = 4.077 Å, c = 10.458 Å and β = 104.44° (Julien-Pouzol et al., Acta Crystallographica B 35, 2848, 1979; COD 2107252). The relaxed volume is 1.9% larger. In the measured cell, the relaxed fractional coordinates put every atom within 0.07 Å of its measured place."], "notes_on_the_results": {"notes": ["Relaxed GaTe: space group C2/m, 12 atoms in the primitive cell, 30.51 Å³ per atom, 5.37 g/cm³", "Neighbours: Ga1 has 1 Ga at 2.43 Å and 3 Te (2 at 2.68 and 1 at 2.69 Å) [GaTe₃, with angles of 99 and 111°]. Ga2 has 1 Ga at 2.42 Å and 3 Te at 2.66 Å [GaTe₃, with angles of 100 and 106°]. Ga3 has 1 Ga at 2.42 Å and 3 Te (1 at 2.64 and 2 at 2.67 Å) [GaTe₃, with angles of 100 and 106°]. Te1 has 3 Ga (2 at 2.67 and 1 at 2.69 Å). Te2 has 3 Ga (1 at 2.64 and 2 at 2.66 Å). Te3 has 3 Ga (1 at 2.66 and 2 at 2.68 Å).", "The strongest bonds, judged by their lengths, form layers, and the shortest contact between those is Te–Te at 4.01 Å.", "DFT ends in this structure both from the starting structure and from a learned potential's guess.", "Formation energy: −0.422 eV per atom, from α-Ga (space group Cmce) and trigonal Te (space group P3_121).", "Magnetism: no moments survive from a start with parallel spins.", "Band gap (r²SCAN+D3): 1.34 eV, indirect, from the zone-boundary point k = (1, 0, −0.5) to a point near k = (0.95, 0, −0.29). At their nearest, the two edges' k-points lie 0.12 Å⁻¹ apart. The least direct gap is 1.37 eV, at a point near k = (1, 0, −0.37). Spin–orbit coupling, which is left out, may narrow this gap. In our tests on 257 tellurides, pooled over methods from PBE and r²SCAN to hybrids and G₀W₀, it took 0.2 eV off the gap in the median, and up to 0.6. Here k is in the reciprocal axes of the conventional cell."]}, "run_times": {"this_calculation": ["r²SCAN+D3 single point, 2 runs (12 atoms, 36 k-points, spin-polarised): 2.0 to 2.1 min each on 4 vCPUs (Intel Xeon).", "r²SCAN+D3 relaxation, 2 runs (12 atoms): 39 s (36 k-points, 12 steps) and 75 s (120 k-points, 4 steps) on 16 vCPUs (Intel Xeon).", "r²SCAN+D3 relaxation, 2 runs (12 atoms, 25 k-points): 38 s (4 steps) and 1.8 min (5 steps) on 4 vCPUs (Intel Xeon).", "r²SCAN+D3 single point with band energies (12 atoms, 36 k-points, bands at 63 k-points): 21 s on 16 vCPUs (Intel Xeon).", "r²SCAN+D3 single point with band energies, 3 runs (12 atoms, 36 k-points): from 18 s (bands at 11 k-points) to 21 s (bands at 22 k-points) on 4 vCPUs (Intel Xeon), summing to 58 s.", "s-dftd3, D3 dispersion energies at several volumes (12 atoms): 1 s on 4 vCPUs (Intel Xeon).", "Together these used 66 vCPU-minutes."]}}